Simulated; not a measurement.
{"formula": "La2PdCu3P4", "space_group": "P-4m2", "property": "orbital make-up of the electronic states", "method": {"name": "r²SCAN, with Löwdin's projections of the states", "program": "our DFT code", "known_error": "In our tests on 61 crystals, our DFT code and VASP agreed within 0.05 eV on a centre and 1 point on a share nine times in ten, but another choice of orbitals often changes a share by 10 to 60% of itself, and typically moves a centre by 0.1 eV, or by 0.3 for an early metal's d and 0.7 for a metal's p."}, "notes": ["Our DFT code projects the states on free atoms' orbitals, made orthogonal by Löwdin's method, and our own script averages over energy, so counts and shares are approximate.", "A shell's centre is the mean energy of the middle 80% of its filled states, over all its element's atoms, and its marks are the means around their 10% and 90% points. Its count includes its share of the bonds, so a formally empty shell has one too.", "Energies are from the Fermi level, and states are counted down to −12 eV, or −17 for La 5d and P 3p. A shell may have gaps between its marks, so its centre is a mean and needn't be a level. Weight in a distant band can pull a mark far out, and the centre too.", "Densities of states are of both spins, and are converged to about 5%, except beside narrow peaks and in dips. Those at the Fermi level are averaged over about 0.1 eV, so beside a steep edge they take in its tail.", "The rest of the states lies in shells that aren't named, such as most elements' outer s, or in no orbital, as between the atoms. Most metals' empty p shells aren't projected on, so their neighbours' counts and shares take in part of that weight.", "The d shell of La is wide enough to take in part of the neighbours' states, so its weight in the filled states and at the Fermi level can be too high.", "The f shell of La is empty in the free atom, so its count is mixed in from other states, and its weight in the filled states and at the Fermi level depends much on the projection."], "values": {"filled_shells": {"La 5d": {"electrons_per_atom": 2.2, "centre_eV": null, "lower_mark_eV": null, "upper_mark_eV": -0.7}, "La 4f": {"electrons_per_atom": 0.2, "centre_eV": -2.03, "lower_mark_eV": -5.9, "upper_mark_eV": -0.2}, "Pd 4d": {"electrons_per_atom": 9.3, "centre_eV": -3.38, "lower_mark_eV": -5.3, "upper_mark_eV": -1.2}, "Cu 3d": {"electrons_per_atom": 9.7, "centre_eV": -3.66, "lower_mark_eV": -5.1, "upper_mark_eV": -2.2}, "P 3p": {"electrons_per_atom": 3.8, "centre_eV": -3.86, "lower_mark_eV": -6.3, "upper_mark_eV": -0.8}}, "states_at_the_fermi_level_per_eV_per_atom": 0.3, "mean_states_per_eV_per_atom_in_ranges_from_the_fermi_level": {"−1.5 to 0 eV": 0.49, "−0.3 to 0 eV": 0.41, "0 to 0.3 eV": 0.23, "0 to 1.5 eV": 0.26}, "shares_at_the_fermi_level_percent": {"P 3p": 48, "Cu 3d": 14, "La 5d": 14, "Pd 4d": 9, "La 4f": 6, "the rest": 9}, "states_at_the_fermi_level_per_eV_per_atom_of_its_element": {"La 5d": 0.21, "La 4f": 0.096, "Pd 4d": 0.28, "Cu 3d": 0.14, "P 3p": 0.36}}, "structure": {"cell": {"a": 4.237, "c": 9.491}, "sites": [["La", "2g", 0, 0.5, 0.2533], ["Pd", "1a", 0, 0, 0], ["Cu", "1b", 0.5, 0.5, 0], ["Cu", "2g", 0, 0.5, 0.615], ["P", "1c", 0.5, 0.5, 0.5], ["P", "1d", 0, 0, 0.5], ["P", "2g", 0, 0.5, 0.862]], "relaxed_in": "r²SCAN", "starting_structure": "a calculated one from the Alexandria database"}, "ground_state": {"method": "r²SCAN", "program": "our DFT code", "energy_above_hull_meV_per_atom": 31, "magnetic_order": "none"}, "notes_on_the_results": {"notes": ["Part of La 5d lies far down, among the s bands, which pull its lower mark down to −9.8 eV, and can pull its centre too, which comes out at −3.55 eV, so neither is given as a value.", "Within 1.5 eV of the Fermi level the density of states, per eV and atom and averaged over about 0.1 eV, is highest (0.77) at the lower end of that range. Within 1.5 eV of the Fermi level it is lowest (0.15) at +0.55 eV."]}, "run_times": {"this_property": ["Our DFT code, r²SCAN single point with density of states (10 atoms, 324 k-points, 1,792-point k-mesh for the density of states): 29 s on 16 vCPUs (AMD EPYC)."]}}